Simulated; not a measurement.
{"material": "amorphous Al₆₀Zr₄₀ oxide", "nominal_atomic_percent": {"Al": 22.22, "O": 62.96, "Zr": 14.81}, "how_its_cells_were_made": "The learned potential PET-MAD-S 1.6 cooled 6 melts of about 99 atoms (starting temperature 3600 to 4000 K) at 79 to 87 K/ps, with its pressure corrected to DFT's, to 45% of their starting temperature, and then to 300 K in a few ps. VASP, in r²SCAN+rVV10 without spin, then relaxed each glass's atoms and volume at 0 K. Springs kept the hot anions from pairing. So fast a quench leaves more disorder than a real glass has, and the composition may really crystallise or unmix.", "cell": "Number 6 of 6. One cell's values scatter about the glass's.", "atoms_in_the_cell": {"Al": 22, "O": 61, "Zr": 14}, "structure": {"method": "A learned potential's quench, last relaxed in r²SCAN+rVV10 by our DFT code.", "cubic_cell_side_angstrom": 10.319, "positions_angstrom": {"Al": [[9.6, 5.59, 8.8], [1.69, 5.47, 6.51], [2.72, 6.77, 0.71], [7.13, 7.45, 8.26], [4.25, 2.51, 7.33], [6.8, 0.6, 3.68], [7.74, 6.0, 3.57], [1.29, 3.61, 4.41], [3.75, 1.43, 4.91], [3.2, 5.83, 3.26], [9.01, 6.76, 6.39], [1.87, 3.99, 9.15], [5.08, 3.19, 0.76], [1.6, 0.22, 3.76], [10.19, 7.44, 0.88], [9.13, 9.16, 8.89], [1.46, 2.05, 6.77], [4.17, 8.79, 4.06], [1.54, 9.64, 9.82], [4.31, 8.93, 8.66], [6.55, 9.29, 6.43], [9.24, 3.06, 2.95]], "O": [[9.51, 5.95, 0.26], [7.28, 3.27, 5.72], [1.02, 8.99, 4.48], [5.34, 10.11, 7.58], [4.7, 2.74, 5.65], [3.63, 7.15, 4.38], [9.91, 8.14, 2.45], [2.21, 1.99, 4.11], [0.41, 0.8, 6.06], [9.13, 2.22, 1.32], [5.7, 4.42, 9.96], [0.92, 5.22, 8.2], [5.81, 5.14, 7.27], [5.83, 2.34, 8.12], [7.36, 9.93, 2.37], [3.05, 1.32, 6.76], [6.31, 5.57, 4.51], [2.93, 8.7, 7.53], [0.45, 9.55, 8.36], [0.1, 0.79, 2.99], [7.12, 6.7, 2.07], [1.44, 7.98, 0.19], [6.79, 6.69, 9.84], [5.63, 9.42, 10.14], [9.15, 8.69, 0.23], [3.24, 10.1, 9.77], [4.22, 6.44, 1.81], [9.86, 3.12, 4.73], [7.39, 0.13, 5.34], [8.49, 4.04, 9.43], [5.34, 7.55, 7.85], [0.55, 7.16, 6.26], [2.49, 0.21, 2.17], [0.95, 2.45, 8.35], [4.02, 7.48, 9.91], [9.01, 6.6, 4.59], [5.47, 8.61, 5.2], [2.77, 5.3, 10.06], [3.15, 10.04, 4.74], [7.57, 9.3, 8.04], [1.78, 6.5, 2.28], [0.72, 3.61, 2.72], [0.92, 3.37, 0.18], [8.49, 1.99, 7.69], [6.15, 3.79, 2.01], [0.65, 0.64, 0.29], [8.77, 5.19, 7.18], [9.04, 7.33, 8.27], [7.83, 2.04, 3.64], [1.69, 3.67, 6.16], [1.62, 5.44, 4.58], [5.15, 1.27, 3.62], [8.45, 4.65, 2.68], [3.99, 4.33, 3.68], [3.52, 2.43, 1.15], [7.32, 7.48, 6.41], [5.76, 1.58, 0.39], [3.48, 3.66, 8.4], [8.48, 0.52, 9.8], [4.72, 9.05, 2.4], [3.38, 5.97, 6.9]], "Zr": [[4.4, 5.64, 8.79], [1.51, 2.13, 1.66], [4.25, 0.36, 1.18], [9.13, 10.29, 1.59], [0.56, 7.16, 3.91], [8.75, 1.76, 5.64], [7.26, 3.81, 7.6], [9.69, 2.23, 9.59], [5.64, 7.7, 1.09], [6.55, 0.67, 9.02], [5.12, 6.62, 5.89], [7.53, 5.02, 0.78], [1.42, 9.18, 6.54], [5.79, 3.56, 4.07]]}}, "density": {"method": "The volume that VASP's r²SCAN+rVV10 gave after the learned potential's quench.", "known_error": "It was 4% from the measured density (root mean square) in 45 oxide glasses and dense films.", "g_per_cm3": 4.3}, "thermal_conductivity": {"method": "Calculated by the harmonic theory of Allen and Feldman, in r²SCAN+rVV10 without spin, by our plane-wave PAW DFT code. That relaxed the cell's atoms again at its volume, to 0.003 eV/Å, and found its force constants by perturbation theory, at 500 eV and Γ. They were interpolated to 4×4×4 wavevectors, with the long-ranged forces of the Born charges. A mode's diffusivity sums its couplings to the others by the heat flux, and we gave that sum's delta function a Gaussian's standard deviation of 1.4 meV, which is four spacings of the lower half of the modes. The modes have Bose–Einstein statistics, and the structure is frozen at every temperature. Anharmonicity, the long free paths of sound waves, any electrons' heat and a film's interfaces are left out.", "known_error": "It usually reads low, and it failed its check on films. For about 55 bulk oxide glasses at room temperature, it gave a median 0.8 of the measured value, and 0.65 to 1.1 for eight in ten. About a quarter of those were measured as diffusivities, which we multiplied by our own heat capacities. For 19 oxide and nitride films the median was 0.8 too, but that range was 0.5 to 1.6, and it predicted the changes between one laboratory's films no better than assuming none. In–Zn and In–Ga–Zn oxides read 0.45 to 0.75, and no oxide of Hf or Zr could be checked. Other temperatures are nearly unchecked, and the cold values can be much lower still, as Si₃N₄'s was at 100 K.", "at_300_k_w_per_m_k": 1.17, "along_x_y_and_z_at_300_k_w_per_m_k": [1.2, 1.04, 1.26], "by_temperature_w_per_m_k": {"100 K": 0.475, "150 K": 0.725, "200 K": 0.918, "250 K": 1.06, "300 K": 1.17, "400 K": 1.3, "500 K": 1.38, "600 K": 1.42}}, "dielectric_response": {"method": "Perturbation theory in r²SCAN+rVV10 by our DFT code, on a shifted 2×2×2 mesh, with the ions' part from the harmonic modes at Γ. One soft mode can dominate that part in a cell.", "known_error": "These weren't themselves checked against measurements. In 356 oxide cells both constants were a median 2% above those of a method in VASP, whose static constant erred by about 25% against measured oxides. That one was 1.6 to 1.8 times too high for five of nine films with much La or Zr, and only 0.4 to 0.6 of the four highest measured constants, those of Nb₂O₅, SrTa₂O₆, LaLuO₃ and a bismuth borate.", "electronic_dielectric_constant": 3.65, "static_dielectric_constant": 13.1, "mean_born_charges_e": {"Al": 2.95, "O": -2.15, "Zr": 4.74}}, "run_times": ["r²SCAN+rVV10 relaxation, perturbation theory with a field and Allen–Feldman sums in our DFT code (97 atoms): 350 s on 16 vCPUs (AMD EPYC)."]}